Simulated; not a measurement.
{"material": "amorphous SiO₂/largely crystalline HfO₂ with an oxide layer of 50% Ca and 50% Pb", "family": "dipole layers between amorphous silica and largely crystalline hafnia", "design": {"dopant": "Ca", "codopant": "Pb", "share": 50}, "added_cations_1e14_per_cm2": {"Ca": 3.63, "Pb": 3.63}, "method": "Learned potentials made this structure. NEP89 quenched the two films, and PET-MAD relaxed them, and then, with every mass set to 25 u, melted the middle of the stack at 5000 K, held it at 3200 K for 4.5 ps, cooled it to 1400 K in 9 ps and then to 100 K, and relaxed it. r²SCAN at 500 eV (PAW, Γ point, dipole correction) then relaxed it for up to 12 steps, towards 0.12 eV/Å. Atoms tagged 0 stayed where the potentials put them, and those tagged 2 moved as one body. The undoped stacks' and crystalline oxides' values were calculated beforehand in the DFT code, with the same PAW files. A threshold shift is the vacuum step of a blank, which is the same stack with a layer of HfO₂, less this stack's.", "check_against_measurements": "This method missed its check: for six elements, differences between mean shifts were 0.32 V off, where 0.25 was allowed and predicting no change gives 0.44. That supports a large change's direction, and not its size. The other quantities are unchecked. No measured shift was compared for Ca. No measured shift was compared for Pb.", "limits": "There is no silicon channel, gate metal or fixed charge, and the layer was put at the interface by hand. The potentials have no explicit long-range electrostatics. PET-MAD's energies favour large dipoles more than r²SCAN's do, so it probably exaggerates differences between layers. The slab's free faces can set its gap. The melt's height is fixed by an assumed volume for each oxide, which the added thickness mostly repeats.", "note": "This is one small glass. Its step scatters from glass to glass by 0.6 to 1.2 V, depending on the layer, so only the mean of many is a prediction. A state's shares are as the DFT code divides it among the atoms, and another division would give other shares.", "zero_of_the_shifts": "The blank only adds HfO₂ to HfO₂, which should shift nothing, yet its vacuum step lies 0.26 ± 0.05 V from that of the stack with no layer, for an unknown cause. So the zero of these shifts is unsure by about that much, and those from the blank were mostly more negative than the measured ones.", "threshold_shift_of_all_cells_V": {"mean": -0.841, "standard_error": 0.073, "cells": 128, "mean_from_the_stack_with_no_layer": -0.576}, "r2SCAN": {"vacuum_step_hafnia_less_silica_eV": -1.084, "slab_gap_eV": 3.417, "highest_filled_state_shares": {"O": 0.87, "Si": 0.02, "Hf": 0.0, "Pb": 0.09, "Ca": 0.02}, "lowest_empty_state_shares": {"O": 0.4, "Si": 0.01, "Hf": 0.07, "Pb": 0.45, "Ca": 0.07}, "threshold_shift_V": -0.843, "largest_force_left_eV_per_angstrom": 0.099, "dopants": {"Ca": {"effective_coordination_number": 4.17, "oxygen_bond_angstrom": 2.28, "share_of_its_oxygens_on_Si": 0.63, "share_of_its_oxygens_on_Hf": 0.47}, "Pb": {"effective_coordination_number": 3.3, "oxygen_bond_angstrom": 2.312, "share_of_its_oxygens_on_Si": 0.31, "share_of_its_oxygens_on_Hf": 0.77}}, "Si_O_Si_bridges": 43, "oxygens_on_one_Si": 10, "O_O_bonds": 0}, "structure_from_the_learned_potentials": {"cell_angstrom": [10.5, 10.5, 29.0], "elements": "O O O O Si O O Si Si Si O O Si O O O O Si Si O O O O O Si Si O Si O O O O O Si Si Si O Si Si Si Si O O O O O O Si O O O O O O O O O O Si Si Si O O Si O O Si O O O Si O O O O O Hf O O Hf O O O O Hf O O O O O O O Hf O Hf O Hf O O Hf O O Hf Hf Hf Hf O Hf Hf O O Hf O O Hf O O O O O O Hf Hf O Hf O O O O O Hf Hf Hf O O Hf O Hf O O Hf O O O O O Pb Ca O O Ca O Ca Pb Pb Ca O Pb O O", "tags": "1011010000011000100100010110010101111111100011011001010111101110100100012111122221221221111122111222111211122112121221212111211212122222122112221111111111111111", "positions_angstrom": [[2.629, 7.052, 10.057], [8.428, 9.501, 7.354], [1.191, 2.511, 9.517], [3.99, 6.317, 12.253], [6.46, 1.243, 5.877], [7.262, 7.873, 12.244], [7.334, 5.438, 5.594], [0.918, 10.482, 6.391], [5.293, 10.36, 8.122], [8.407, 6.592, 6.052], [3.147, 2.494, 5.96], [10.148, 7.694, 12.65], [6.56, 8.612, 10.982], [2.041, 4.934, 5.93], [6.105, 4.55, 7.844], [6.341, 0.931, 7.47], [5.048, 0.111, 9.691], [0.314, 2.493, 8.204], [7.405, 8.448, 8.049], [1.794, 10.039, 9.994], [0.814, 1.424, 7.114], [8.409, 8.034, 5.222], [5.873, 8.886, 7.66], [4.899, 5.181, 10.133], [0.693, 5.272, 6.798], [6.077, 0.955, 10.723], [7.344, 1.366, 9.865], [3.574, 0.929, 6.005], [9.287, 2.164, 8.597], [5.0, 2.669, 9.527], [3.861, 0.274, 7.481], [3.552, 1.878, 13.956], [2.281, 0.068, 5.493], [0.481, 9.466, 9.169], [3.647, 7.544, 11.215], [10.319, 6.129, 12.442], [5.092, 8.028, 10.654], [1.087, 6.632, 9.642], [8.958, 1.279, 9.913], [6.952, 8.046, 13.827], [2.176, 10.176, 11.597], [7.872, 6.982, 7.545], [10.147, 10.115, 5.443], [5.003, 0.852, 5.207], [6.635, 10.123, 11.54], [0.173, 7.97, 9.618], [0.218, 3.897, 7.463], [7.498, 5.11, 13.36], [5.505, 1.775, 12.002], [9.927, 5.966, 6.027], [1.153, 6.205, 8.026], [8.793, 5.346, 12.463], [7.592, 0.254, 5.217], [1.011, 0.03, 12.59], [3.555, 4.084, 7.971], [9.321, 1.572, 11.438], [3.026, 8.84, 12.01], [6.154, 4.718, 12.51], [3.965, 2.107, 12.439], [6.264, 4.364, 6.212], [4.73, 4.944, 11.734], [9.694, 10.329, 9.598], [0.453, 5.761, 10.879], [4.898, 4.13, 8.884], [3.105, 1.06, 11.499], [6.743, 2.852, 5.762], [3.355, 4.049, 6.345], [3.749, 3.683, 12.044], [0.94, 9.397, 7.595], [4.732, 4.597, 5.657], [8.635, 9.6, 5.744], [7.47, 8.45, 9.66], [4.594, 9.534, 21.977], [5.589, 2.229, 18.584], [5.586, 9.888, 18.759], [3.191, 4.291, 20.11], [9.703, 4.434, 18.196], [7.363, 0.787, 23.737], [2.065, 9.532, 21.771], [0.823, 2.534, 23.36], [7.362, 7.79, 23.749], [3.045, 9.472, 18.059], [7.362, 4.283, 23.743], [4.919, 4.288, 23.786], [4.236, 0.772, 18.226], [4.919, 7.782, 23.788], [4.598, 2.536, 21.972], [3.188, 7.791, 20.14], [5.704, 6.038, 18.28], [6.066, 4.286, 19.901], [3.038, 2.534, 18.08], [8.52, 7.759, 20.134], [6.068, 2.535, 23.366], [9.841, 9.533, 21.98], [4.542, 4.235, 18.506], [0.711, 4.116, 19.527], [7.306, 2.646, 19.577], [4.92, 0.786, 23.788], [7.314, 6.043, 21.788], [6.066, 9.534, 23.369], [8.396, 6.002, 17.916], [6.014, 7.768, 19.975], [8.76, 2.557, 15.598], [0.817, 6.035, 23.362], [1.849, 2.441, 19.695], [1.835, 9.551, 19.689], [0.81, 0.756, 19.392], [3.479, 7.784, 22.257], [6.062, 6.035, 23.369], [8.582, 4.327, 20.076], [10.312, 3.575, 16.428], [8.726, 7.786, 22.27], [9.73, 1.655, 14.242], [7.312, 9.536, 21.784], [7.197, 6.075, 19.691], [4.596, 6.036, 21.969], [10.175, 4.288, 23.79], [7.906, 9.129, 17.718], [2.116, 7.788, 23.735], [7.529, 1.0, 15.966], [9.842, 6.038, 21.976], [1.827, 6.051, 19.486], [7.339, 9.392, 19.669], [3.305, 0.773, 20.122], [3.482, 4.286, 22.254], [7.743, 4.084, 14.631], [4.867, 4.182, 16.51], [2.069, 2.537, 21.771], [5.283, 8.125, 16.638], [2.116, 4.281, 23.728], [4.583, 7.801, 18.555], [3.484, 0.785, 22.254], [8.73, 4.286, 22.269], [10.176, 0.786, 23.789], [9.845, 2.538, 21.976], [0.821, 9.532, 23.361], [4.835, 0.351, 16.265], [8.733, 0.786, 22.266], [2.116, 0.782, 23.725], [8.087, 0.786, 20.059], [6.75, 9.714, 16.21], [2.066, 6.041, 21.775], [10.173, 7.783, 23.793], [7.318, 2.54, 21.782], [5.651, 8.923, 14.201], [6.99, 6.451, 14.249], [3.69, 9.102, 15.264], [6.562, 5.688, 16.327], [0.644, 5.366, 13.622], [0.652, 5.837, 17.666], [1.381, 4.898, 15.586], [8.216, 3.036, 17.792], [9.46, 9.785, 12.906], [5.384, 2.414, 15.184], [9.918, 7.83, 17.469], [3.075, 1.614, 9.261], [8.034, 8.842, 14.757], [0.489, 2.448, 12.524], [0.752, 7.895, 19.351], [3.272, 6.085, 18.158]]}, "structure_after_r2SCAN": {"cell_angstrom": [10.5, 10.5, 29.0], "elements": "O O O O Si O O Si Si Si O O Si O O O O Si Si O O O O O Si Si O Si O O O O O Si Si Si O Si Si Si Si O O O O O O Si O O O O O O O O O O Si Si Si O O Si O O Si O O O Si O O O O O Hf O O Hf O O O O Hf O O O O O O O Hf O Hf O Hf O O Hf O O Hf Hf Hf Hf O Hf Hf O O Hf O O Hf O O O O O O Hf Hf O Hf O O O O O Hf Hf Hf O O Hf O Hf O O Hf O O O O O Pb Ca O O Ca O Ca Pb Pb Ca O Pb O O", "tags": "1011010000011000100100010110010101111111100011011001010111101110100100012111122221221221111122111222111211122112121221212111211212122222122112221111111111111111", "positions_angstrom": [[2.685, 7.006, 10.039], [8.428, 9.501, 7.354], [1.196, 2.494, 9.512], [4.107, 6.278, 12.24], [6.46, 1.243, 5.877], [7.391, 7.619, 12.11], [7.334, 5.438, 5.594], [0.918, 10.482, 6.391], [5.293, 10.36, 8.122], [8.407, 6.592, 6.052], [3.147, 2.494, 5.96], [10.27, 7.36, 12.787], [6.635, 8.469, 10.961], [2.041, 4.934, 5.93], [6.105, 4.55, 7.844], [6.341, 0.931, 7.47], [5.055, 0.069, 9.703], [0.314, 2.493, 8.204], [7.405, 8.448, 8.049], [1.91, 9.986, 9.916], [0.814, 1.424, 7.114], [8.409, 8.034, 5.222], [5.873, 8.886, 7.66], [4.907, 5.222, 10.082], [0.693, 5.272, 6.798], [6.121, 0.77, 10.787], [7.365, 1.167, 9.892], [3.574, 0.929, 6.005], [9.287, 2.164, 8.597], [5.0, 2.688, 9.526], [3.861, 0.274, 7.481], [3.502, 1.942, 13.872], [2.281, 0.068, 5.493], [0.538, 9.443, 9.175], [3.749, 7.471, 11.155], [10.467, 5.825, 12.432], [5.183, 7.914, 10.552], [1.135, 6.594, 9.643], [8.984, 1.262, 9.905], [7.11, 7.679, 13.706], [2.274, 10.099, 11.512], [7.872, 6.982, 7.545], [10.147, 10.115, 5.443], [5.003, 0.852, 5.207], [6.612, 9.944, 11.624], [0.242, 7.954, 9.677], [0.218, 3.897, 7.463], [7.624, 4.758, 13.196], [5.507, 1.659, 12.001], [9.927, 5.966, 6.027], [1.153, 6.205, 8.026], [8.962, 5.003, 12.37], [7.592, 0.254, 5.217], [1.056, -0.182, 12.477], [3.555, 4.084, 7.971], [9.3, 1.686, 11.399], [3.183, 8.803, 11.939], [6.249, 4.559, 12.326], [3.966, 2.096, 12.358], [6.264, 4.364, 6.212], [4.8, 4.893, 11.663], [9.789, 10.342, 9.623], [0.556, 5.648, 10.834], [4.898, 4.13, 8.884], [3.104, 1.037, 11.453], [6.743, 2.852, 5.762], [3.355, 4.049, 6.345], [3.787, 3.657, 11.934], [0.94, 9.397, 7.595], [4.732, 4.597, 5.657], [8.635, 9.6, 5.744], [7.549, 8.474, 9.644], [4.514, 8.951, 21.657], [5.518, 1.679, 18.247], [5.696, 9.403, 18.215], [3.122, 3.71, 19.79], [9.637, 3.893, 17.892], [7.283, 0.205, 23.417], [1.985, 8.95, 21.451], [0.743, 1.952, 23.039], [7.282, 7.207, 23.428], [3.039, 8.881, 17.773], [7.282, 3.7, 23.423], [4.839, 3.706, 23.465], [4.159, 0.206, 17.89], [4.839, 7.2, 23.468], [4.518, 1.954, 21.652], [3.094, 7.202, 19.829], [5.609, 5.443, 18.044], [6.007, 3.696, 19.619], [2.966, 1.953, 17.748], [8.444, 7.161, 19.849], [5.988, 1.952, 23.046], [9.761, 8.951, 21.66], [4.486, 3.639, 18.236], [0.636, 3.517, 19.224], [7.237, 2.075, 19.268], [4.84, 0.204, 23.468], [7.234, 5.46, 21.468], [5.986, 8.951, 23.049], [8.31, 5.441, 17.588], [5.939, 7.266, 19.613], [8.664, 2.046, 15.396], [0.737, 5.452, 23.042], [1.777, 1.86, 19.374], [1.761, 8.962, 19.366], [0.762, 0.175, 19.057], [3.399, 7.202, 21.936], [5.982, 5.453, 23.049], [8.512, 3.768, 19.762], [10.27, 3.017, 16.153], [8.646, 7.204, 21.95], [9.656, 1.058, 14.117], [7.232, 8.953, 21.464], [7.144, 5.514, 19.381], [4.516, 5.454, 21.649], [10.095, 3.706, 23.47], [7.961, 8.479, 17.451], [2.036, 7.205, 23.415], [7.485, 0.459, 15.864], [9.762, 5.455, 21.656], [1.734, 5.497, 19.162], [7.321, 8.815, 19.342], [3.264, 0.19, 19.797], [3.402, 3.703, 21.934], [7.738, 3.623, 14.378], [4.718, 3.713, 16.22], [1.989, 1.954, 21.451], [5.196, 7.452, 16.335], [2.036, 3.699, 23.408], [4.479, 7.194, 18.238], [3.404, 0.202, 21.934], [8.65, 3.704, 21.948], [10.096, 0.203, 23.468], [9.765, 1.956, 21.656], [0.741, 8.95, 23.041], [4.694, -0.191, 15.928], [8.653, 0.203, 21.946], [2.036, 0.2, 23.405], [8.032, 0.219, 19.75], [6.656, 9.233, 16.088], [1.986, 5.458, 21.455], [10.093, 7.2, 23.472], [7.238, 1.958, 21.462], [5.758, 8.486, 14.076], [7.198, 6.093, 14.115], [3.68, 8.468, 14.928], [6.375, 5.277, 16.041], [0.826, 4.986, 13.527], [0.603, 5.248, 17.382], [1.567, 4.219, 15.438], [8.157, 2.486, 17.509], [9.596, 9.443, 13.005], [5.39, 1.951, 15.035], [9.857, 7.254, 16.959], [3.091, 1.648, 9.231], [8.131, 8.48, 14.662], [0.49, 2.19, 12.588], [0.672, 7.348, 18.961], [3.181, 5.525, 17.836]]}, "run_times": ["melt and quench of 2 cells with the learned potential PET-MAD, 64 runs (160 atoms): 2,418 to 5,605 s each on 4 vCPUs (AMD EPYC, Intel Xeon).", "r²SCAN relaxation, 128 runs (160 atoms): 101 to 1,026 s each on 16 vCPUs (AMD EPYC, Intel Xeon).", "HSE06 single point, 4 runs (160 atoms): 413 to 654 s each on 16 vCPUs (AMD EPYC)."]}